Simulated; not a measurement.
{"formula": "CsVF6", "space_group": "R-3m", "property": "band gap", "method": {"name": "HSE06, without phonons or spin–orbit coupling, but for the values that name the coupling", "program": "dft", "known_error": "We have no test on such crystals, and in our tests on other compounds of early transition metals HSE06 was usually wider than the measured gap, mostly an edge of absorption, by 0.4 to 1.0 eV."}, "notes": ["Coordinates of k are in the reciprocal axes of the conventional cell."], "caution": "The crystal's structure or ground state is in some doubt; see the notes after the results.", "values": {"band_gap_eV": 5.09, "gap_type": "indirect", "valence_top_at": "zone-boundary point k = (0, 0, 1.5)", "conduction_bottom_at": "Γ", "least_direct_gap_eV": 5.18, "least_direct_gap_at": "zone-boundary point k = (0, 0, 1.5)", "band_gap_with_spin_orbit_eV": 5.06}, "structure": {"cell": {"a": 5.644, "c": 15.357}, "sites": [["Cs", "3a", 0, 0, 0], ["V", "3b", 0, 0, 0.5], ["F", "18h", 0.1488, 0.8512, 0.433]], "relaxed_in": "r²SCAN", "starting_structure": "a calculated one from the Alexandria database"}, "ground_state": {"method": "r²SCAN", "program": "dft", "energy_above_hull_meV_per_atom": 11, "band_gap_eV": 3.62, "magnetic_order": "none"}, "notes_on_the_results": {"notes": ["The gap with spin–orbit coupling is HSE06's, less the 0.03 eV that the coupling takes from the gap in r²SCAN on this structure.", "The remaining notes are on the crystal's structure and ground state.", "The crystal lies 11 meV per atom above another structure of this formula, one built by analogy with a form of CsNbF₆, in space group R-3."]}, "run_times": {"this_property": ["HSE06 single point with band energies (8 atoms, 50 k-points, bands at 2 k-points): 15 s on 16 vCPUs (Intel Xeon).", "r²SCAN+SOC single point with band energies (8 atoms, 4×4×4 k-mesh, with a search for the band edges over many further k-points): 5 s on 16 vCPUs (Intel Xeon).", "Together these used 5.3 vCPU-minutes.", "Of these, the runs added for a study of the band edges with spin–orbit coupling (methods run: r²SCAN+SOC) used 80 vCPU-seconds.", "A calculation may also rest on runs that weren't added for it."]}}